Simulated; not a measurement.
{"formula": "Ta2Ni21B6", "space_group": "Fm-3m", "property": "dilute substitutional solute", "of": {"solute": "O", "on_the_site_of": "B"}, "method": {"name": "r²SCAN supercell, relaxed in a fixed cell and corrected for its strain", "program": "dft", "known_error": "In pure non-magnetic metals, plain r²SCAN missed 22 measured heats of solution by 0.13 eV on average and up to 0.5, 32 changes of volume by 0.6 Å³ and up to 3.8, with transition metals' the worst, and 18 bindings with a vacancy by 0.07 eV and up to 0.2, and all three heats at saturation were 0.3 to 0.7 eV too high; no compound was checked."}, "notes": ["One atom of O took the place of one of B in a supercell of 116 atoms that repeats every 10.4 Å, and the atoms were relaxed in the fixed cell.", "The values leave out spin–orbit coupling."], "values": {"replaces": "B", "heat_of_solution_from_its_element_eV": 0.2, "chemical_potential_of_the_replaced_atom_for_that_heat_from_its_element_eV": -1.04, "heat_of_solution_at_saturation_eV": 3.94, "change_of_volume_Å3_per_solute_atom": 2.2}, "structure": {"cell": {"a": 10.424}, "sites": [["Ta", "8c", 0.25, 0.25, 0.25], ["Ni", "4a", 0, 0, 0], ["Ni", "32f", 0.3841, 0.3841, 0.3841], ["Ni", "48h", 0, 0.1703, 0.1703], ["B", "24e", 0.2679, 0, 0]], "relaxed_in": "r²SCAN", "starting_structure": "a calculated one from the Materials Project"}, "ground_state": {"method": "r²SCAN", "program": "dft", "energy_above_hull_meV_per_atom": 0, "magnetic_order": "none"}, "notes_on_the_results": {"notes": ["Its heat of solution on B is 0.20 eV, counted from O₂ molecules. That is for the growth of the host that favours the solute most, with a chemical potential, counted from the element at 0 K, of −1.04 eV for B, in equilibrium with elemental Ni and solid Ta₃Ni₂₀B₆ from the Materials Project. At saturation the heat on B is 3.94 eV, with chemical potentials, counted from the elements at 0 K, of −3.74 eV for O and −1.04 eV for B, in equilibrium with elemental Ni, solid Ta₃Ni₂₀B₆ from the Materials Project and solid TaBO₄ from the Materials Project. The higher the heat at saturation, the less dissolves there. The other elements' sites weren't calculated, and may be cheaper.", "Relaxing moves the nearest atoms: 8 Ni by 0.05 Å outwards. The O ends 0.16 Å off the site, and as nearest neighbours has 8 Ni at 2.05 to 2.18 Å. By the cell's stress and the host's bulk modulus, each atom of O would swell the crystal by 2.2 Å³, or 23% of a mean atom's volume. This state has no moments, and no run started with one on the solute.", "No site between the atoms was calculated. The cell was relaxed again after the O had been pushed 0.3 Å off its place, so that no symmetry could hold it. That gained no more than 0.02 eV. A lower form may still have been missed. Zero-point motion and the entropy of vibrations are left out."]}, "run_times": {"this_property": ["Choice of a supercell, 2 runs: 1 to 2 s each on 16 vCPUs (AMD EPYC).", "r²SCAN single point, 5 runs: from 10 s (29 atoms, 8×8×8 k-mesh) to 6.5 min (116 atoms, 3×3×3 k-mesh, spin-polarised) on 16 vCPUs, summing to 10 min.", "r²SCAN relaxation in a fixed cell, 3 runs (116 atoms, 3×3×3 k-mesh): from 4.0 min (4 steps) to 4.7 min (6 steps) on 16 vCPUs, summing to 13 min.", "Together these used 6.0 vCPU-hours.", "Its runs, timed or not, include those on the perfect crystal, but not any shared ones behind its elements' energies and its competing phases."]}}